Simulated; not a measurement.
{"material": "amorphous N₅₅Si₄₅ at 2.714 g/cm³", "nominal_atomic_percent": {"N": 55.0, "Si": 45.0}, "how_its_cells_were_made": "Learned potentials (NEPs) cooled 6 melts of about 100 atoms (starting temperature 4400 to 4900 K) at 7.8 to 130 K/ps, at the stated density. Of several coolings of each, the amorphous one of lowest energy was annealed by the learned potential PET-MAD. The amorphous ones were 4 from NEP89 and 1 from the NEP fitted to PBEsol. VASP, in r²SCAN+rVV10 without spin, then relaxed each glass's atoms at 0 K. Springs hindered gas molecules from forming while it was hot. The density is an input. So fast a quench leaves far more dangling bonds than a real film has, and the composition may really crystallise or unmix.", "remarks": ["Some of these results are doubtful; see the notes after them."], "cell": "Number 2 of 5. One cell's values scatter about the glass's.", "atoms_in_the_cell": {"N": 56, "Si": 46}, "structure": {"method": "A learned potential's quench, last relaxed in r²SCAN+rVV10 by our DFT code.", "cubic_cell_side_angstrom": 10.83, "positions_angstrom": {"N": [[10.04, 4.57, 7.9], [7.75, 8.91, 0.07], [10.82, 4.49, 2.43], [4.83, 1.6, 5.4], [5.14, 7.96, 4.26], [6.98, 5.81, 3.64], [3.27, 4.08, 5.99], [2.55, 8.2, 3.26], [3.48, 1.6, 1.17], [2.03, 1.46, 5.85], [7.58, 0.86, 4.04], [5.26, 4.2, 1.77], [0.36, 3.83, 5.58], [6.16, 3.47, 4.87], [1.47, 2.81, 8.2], [5.46, 9.28, 7.15], [8.64, 0.94, 0.83], [8.48, 2.53, 6.93], [7.69, 5.19, 6.5], [6.45, 6.49, 0.82], [1.66, 2.6, 3.51], [1.1, 8.59, 5.81], [1.03, 5.07, 10.1], [5.29, 2.77, 10.21], [1.16, 7.9, 8.95], [9.55, 6.54, 10.16], [1.66, 10.1, 0.33], [0.68, 1.52, 1.27], [3.83, 0.94, 7.84], [10.61, 7.57, 3.49], [7.62, 4.41, 9.25], [1.46, 5.93, 6.92], [9.43, 9.39, 4.58], [5.39, 3.45, 7.74], [10.05, 9.75, 1.79], [8.85, 3.81, 4.28], [5.08, 8.65, 1.54], [2.51, 4.16, 1.48], [8.05, 7.94, 8.06], [1.12, 6.69, 1.16], [1.35, 10.63, 3.51], [1.87, 5.7, 4.09], [8.04, 10.56, 6.56], [3.44, 9.91, 5.41], [7.69, 8.28, 2.75], [1.21, 10.67, 8.38], [4.28, 10.11, 9.97], [8.21, 4.57, 1.32], [7.34, 7.85, 5.67], [10.17, 1.27, 4.95], [9.92, 9.42, 9.9], [6.0, 1.7, 2.35], [9.85, 6.74, 6.09], [9.96, 3.34, 10.29], [6.33, 0.8, 8.41], [3.4, 7.28, 6.39]], "Si": [[2.7, 5.76, 5.71], [0.76, 10.61, 1.76], [1.04, 4.2, 3.78], [4.16, 7.72, 2.76], [0.31, 3.86, 9.1], [5.03, 2.55, 1.15], [10.76, 5.36, 6.57], [2.08, 9.34, 4.48], [7.77, 1.6, 2.33], [2.12, 1.17, 8.71], [0.81, 9.58, 9.56], [9.18, 3.57, 2.43], [6.06, 1.82, 4.15], [1.06, 4.97, 1.06], [6.8, 7.5, 4.07], [9.01, 10.09, 0.42], [6.72, 5.21, 1.93], [1.04, 1.24, 4.42], [3.93, 5.32, 1.43], [7.62, 1.12, 7.38], [8.77, 8.08, 9.68], [2.99, 0.4, 10.72], [9.39, 8.71, 2.98], [9.95, 2.19, 0.82], [7.42, 4.62, 4.81], [8.82, 0.08, 4.97], [0.54, 6.72, 10.21], [9.61, 2.81, 5.44], [8.36, 4.13, 7.72], [4.45, 8.53, 5.8], [3.55, 0.68, 6.03], [4.89, 3.3, 6.03], [1.29, 7.03, 2.89], [2.12, 2.46, 1.83], [5.85, 4.3, 9.34], [4.0, 8.49, 0.07], [7.19, 9.03, 6.92], [5.13, 2.04, 8.66], [10.45, 8.09, 5.14], [1.75, 7.62, 7.22], [8.81, 4.81, 10.52], [4.96, 10.39, 8.42], [8.24, 6.82, 6.69], [1.85, 3.07, 6.5], [6.74, 8.16, 1.26], [5.09, 6.34, 10.42]]}}, "density": {"method": "It's an input.", "g_per_cm3": 2.71}, "pressure": {"method": "The static pressure at that density, in r²SCAN+rVV10 by our DFT code.", "known_error": "It was within 1.5 GPa of VASP's in 19 films. It depends on the quench, and isn't a prediction of a deposited film's stress.", "gpa": -9.7}, "thermal_conductivity": {"method": "Calculated by the harmonic theory of Allen and Feldman, in r²SCAN+rVV10 without spin, by our plane-wave PAW DFT code. That relaxed the cell's atoms again at its volume, to 0.003 eV/Å, and found its force constants by perturbation theory, at 500 eV and the k-point (¼, ¼, ¼). They were interpolated to 4×4×4 wavevectors, with the long-ranged forces of the Born charges. A mode's diffusivity sums its couplings to the others by the heat flux, and we gave that sum's delta function a Gaussian's standard deviation of 1.7 meV, which is four spacings of the lower half of the modes. The modes have Bose–Einstein statistics, and the structure is frozen at every temperature. Anharmonicity, the long free paths of sound waves, any electrons' heat and a film's interfaces are left out.", "known_error": "It failed its check, and can read far too low. For 17 films of silicon nitride, silicon and carbon at room temperature, it gave a median 0.7 of the measured value, and 0.4 to 1.0 for eight in ten. It told them apart no better than one constant does. Hydrogenated silicon came out at a third of the measured value, and a bulk diamond-like carbon at under a tenth. Three carbon films read 0.8 to 1.5 at room temperature, and 0.4 to 0.9 at 100 K.", "cautions": ["Some of these results are doubtful; see the notes after them."], "at_300_k_w_per_m_k": 1.29, "along_x_y_and_z_at_300_k_w_per_m_k": [1.23, 1.34, 1.3], "by_temperature_w_per_m_k": {"100 K": 0.493, "150 K": 0.785, "200 K": 1.01, "250 K": 1.17, "300 K": 1.29, "400 K": 1.45, "500 K": 1.54, "600 K": 1.6}, "notes_on_the_results": {"cautions": ["In this cell, halving or doubling the Gaussian changes the value at 300 K by 10%.", "In this cell, halving or doubling the Gaussian changes the value at 100 K by 24%."]}}, "dielectric_response": {"method": "Perturbation theory in r²SCAN+rVV10 by our DFT code, on a shifted 2×2×2 mesh, with the ions' part from the harmonic modes at Γ. One soft mode can dominate that part in a cell.", "known_error": "These weren't checked against measurements, and defect levels in a quenched cell's gap can inflate them. In 16 cells the electronic constant was a median 7% above that of a method in VASP, and the static one 11%.", "electronic_dielectric_constant": 4.87, "static_dielectric_constant": 8.89, "mean_born_charges_e": {"N": -2.51, "Si": 3.06}}, "notes_on_the_results": {"remarks": ["1 of the 6 melts ended with crystallites or stacked layers, and is left out."]}, "run_times": ["r²SCAN+rVV10 relaxation, perturbation theory with a field and Allen–Feldman sums in our DFT code (102 atoms): 669 s on 16 vCPUs (AMD EPYC)."]}